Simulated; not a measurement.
{"formula": "LaBi5O9", "space_group": "Cm", "property": "Seebeck coefficient against doping and temperature", "of": {"carriers": "electrons"}, "method": {"name": "Boltzmann equation at a constant relaxation time, on r²SCAN's bands with spin–orbit coupling", "program": "The DFT code and BoltzTraP2 26.3.1", "known_error": "In our only tests with gaps over 1 eV in r²SCAN, on three oxides and TiCoSb, whose gaps reach 2.2 eV, it fell short of all 14 measured coefficients, typically by a third. Our checks add no k-points between the lines that a note describes, so a value can occasionally be off by several times what they show, above all where many bands cross near an edge, as in a supercell."}, "notes": ["Each mass is that of one parabolic band with as many electrons and the same conductivity or Seebeck coefficient.", "While one sign of carrier conducts, the coefficient depends on how the relaxation time changes with energy, and not on its length. The second set of values has scattering in proportion to the density of states, which in doped crystals missed measurements by more, nearly always falling short, and sometimes had the wrong sign.", "The highest power factor is sought among the dopings of 10¹⁷ to 10²¹ per cm³ that give the coefficient the carriers' own sign, and leave the Fermi level within 0.5 eV of the gap.", "Doping only moves the Fermi level in the static crystal's bands, which is crude at 10²¹ per cm³. Phonon drag and polarons are left out, and whether the crystal can be so doped or so heated isn't calculated.", "The remaining notes are on the crystal's structure and ground state.", "The gap in r²SCAN is typically 20 to 30% too narrow, by our tests."], "caution": "Some of these results are doubtful; see the notes after them.", "values": {"net_doping_per_cm3": [1e+18, 1e+19, 1e+20, 1e+21], "seebeck_coefficient_microvolt_per_K": {"300 K": [-564, -367, -177, -42], "600 K": [-639, -441, -245, -79], "900 K": [-682, -484, -287, -105]}, "seebeck_coefficient_with_scattering_by_density_of_states_microvolt_per_K": {"300 K": [-528, -332, -157, -11], "600 K": [-612, -414, -220, -35], "900 K": [-647, -449, -252, -59]}, "seebeck_coefficient_by_axis_microvolt_per_K": {"best conducting": {"300 K": [-567, -369, -178, -37], "600 K": [-638, -440, -243, -72], "900 K": [-678, -480, -282, -97]}, "second": {"300 K": [-570, -372, -181, -42], "600 K": [-642, -444, -247, -81], "900 K": [-684, -487, -290, -109]}, "third": {"300 K": [-486, -288, -104, -120], "600 K": [-606, -409, -231, -150], "900 K": [-709, -512, -326, -165]}}, "conductivity_over_relaxation_time_1e18_per_ohm_m_s": {"300 K": [0.019, 0.19, 1.9, 18], "600 K": [0.019, 0.19, 1.9, 18], "900 K": [0.018, 0.18, 1.8, 17]}, "conductivity_over_relaxation_time_by_axis_1e18_per_ohm_m_s": {"best conducting": {"300 K": [0.029, 0.29, 2.9, 28], "600 K": [0.029, 0.29, 2.9, 26], "900 K": [0.028, 0.27, 2.7, 24]}, "second": {"300 K": [0.026, 0.26, 2.6, 26], "600 K": [0.026, 0.26, 2.6, 25], "900 K": [0.026, 0.26, 2.6, 24]}, "third": {"300 K": [0.0026, 0.025, 0.17, 1.4], "600 K": [0.0015, 0.015, 0.13, 1.7], "900 K": [0.0014, 0.014, 0.14, 1.8]}}, "undoped_seebeck_coefficient_microvolt_per_K": {"900 K": -477}, "undoped_seebeck_coefficient_with_scattering_by_density_of_states_microvolt_per_K": {"900 K": -721}, "undoped_seebeck_coefficient_by_axis_microvolt_per_K": {"best conducting": {"900 K": -144}, "second": {"900 K": -981}, "third": {"900 K": -900}}, "undoped_conductivity_over_relaxation_time_1e18_per_ohm_m_s": {"900 K": 0.00049}, "undoped_conductivity_over_relaxation_time_by_axis_1e18_per_ohm_m_s": {"best conducting": {"900 K": 0.00088}, "second": {"900 K": 0.00056}, "third": {"900 K": 3.1e-05}}, "undoped_carriers_of_each_sign_per_cm3": {"900 K": 2e+16}, "fermi_level_above_the_conduction_band_bottom_eV": {"300 K": [-0.1, -0.04, 0.03, 0.24], "600 K": [-0.26, -0.14, -0.01, 0.22], "900 K": [-0.44, -0.26, -0.07, 0.2]}, "conductivity_mass_in_electron_masses": {"300 K": [1.5, 1.5, 1.5, 1.5], "600 K": [1.5, 1.5, 1.5, 1.6], "900 K": [1.6, 1.6, 1.6, 1.7]}, "seebeck_mass_in_electron_masses": {"300 K": [1.7, 1.7, 1.7, 1.4], "600 K": [1.5, 1.5, 1.5, 1.4], "900 K": [1.4, 1.4, 1.4, 1.3]}, "highest_power_factor_over_relaxation_time_1e10_W_per_m_K2_s": {"300 K": 6.1, "600 K": 14, "900 K": 21}, "doping_at_that_power_factor_per_cm3": {"300 K": 1e+20, "600 K": 3e+20, "900 K": 5e+20}, "seebeck_coefficient_at_that_power_factor_microvolt_per_K": {"300 K": -154, "600 K": -158, "900 K": -161}, "gap_of_these_bands_eV": 1.61}, "structure": {"cell": {"a": 18.819, "b": 3.968, "c": 6.908, "beta": 97.45}, "sites": [["La", "2a", 0, 0, 0], ["Bi", "2a", 0.1577, 0, 0.3979], ["Bi", "2a", 0.3307, 0, 0.0764], ["Bi", "2a", 0.4778, 0, 0.4919], ["Bi", "2a", 0.6626, 0, 0.8857], ["Bi", "2a", 0.8267, 0, 0.6267], ["O", "2a", 0.0484, 0, 0.3526], ["O", "2a", 0.1464, 0, 0.055], ["O", "2a", 0.2764, 0, 0.7711], ["O", "2a", 0.3619, 0, 0.4539], ["O", "2a", 0.4463, 0, 0.1402], ["O", "2a", 0.5516, 0, 0.8506], ["O", "2a", 0.6541, 0, 0.557], ["O", "2a", 0.8605, 0, 0.9573], ["O", "2a", 0.9445, 0, 0.6534]], "relaxed_in": "r²SCAN", "starting_structure": "a calculated one from the Materials Project"}, "ground_state": {"method": "r²SCAN", "program": "dft", "energy_above_hull_meV_per_atom": 77, "magnetic_order": "none"}, "notes_on_the_results": {"notes": ["The bands have a gap of 1.61 eV, against a gap of 1.67 eV without spin–orbit coupling. r²SCAN puts empty f bands too low and filled ones too high, so these results would be unreliable if the narrow f bands of La lay near a band edge, which this calculation doesn't tell.", "Within 0.3 eV of their bottom, the conduction bands have minima at a point near k = (1, 0.48, −0.5) (2 valleys, in one spin–orbit branch), at the zone-boundary point k = (0.5, 0.5, −0.5) (2 valleys, in one spin–orbit branch, 0.03 eV higher), at a point near k = (0.29, 0, −0.03) (2 valleys, in one spin–orbit branch, 0.21 eV higher) and at Γ (one valley, in one spin–orbit branch, 0.23 eV higher). Here k is in the reciprocal axes of the conventional cell. Valleys with a barrier of under 15 meV between them count as one. Where the coupling parts the spins, a valley that is named for a point may lie beside it. Where two bands cross, the interpolation can make the crossing look like a valley.", "The sums count the calculated bands' states within 1.2 eV of the band edges, with BoltzTraP2's limit on the Fermi function's argument (fd._FD_XMAX) set to 60. For the second set, our script finds the mean squared velocity at each energy in bins of 0.005 meV, on up to eight randomly shifted k-meshes.", "BoltzTraP2 interpolated the bands from 737 k-points that symmetry leaves distinct, and misses further points near the edges by about 1 meV. The crystal's lattice planes lie up to 9.3 Å apart, so each k-point near a band edge was put on a line of 16 across the zone, at right angles to those planes. As a check, the sums were repeated with lines of half as many, and with a Fourier series that is smoother from one line to the next, each time with other random shifts. That changes the given tables of Seebeck coefficients and conductivities by 3% or less, with a coefficient's size taken as at least 86 μV/K and at most 500.", "The undoped values hang on the gap, and the coefficient above all on the assumption that electrons and holes have the same relaxation time. At 900 K they hold only for a perfect crystal, since a real one's defects can outnumber so few carriers. At 300 and 600 K so few carriers cross the gap that they aren't given.", "The values without an axis are for grains of all orientations side by side. In so low a symmetry the axes are the conductivity's principal ones, which are found anew at each doping and temperature. It can conduct under 5% as well along the third as it does at best, so the coefficient there is of little use.", "The remaining notes are on the crystal's structure and ground state.", "The crystal's relaxation moved far from the starting structure."]}, "run_times": {"this_property": ["r²SCAN+SOC single point with band energies, 3 runs (15 atoms, 36 k-points): from 16 s (bands at 7 k-points) to 66 s (bands at 120 k-points) on 16 vCPUs (AMD EPYC), summing to 2.0 min.", "r²SCAN+SOC single point with band energies, 3 runs (15 atoms, 36 k-points, bands at 199 k-points): 4.3 to 6.2 min each on 16 vCPUs (Intel Xeon), summing to 15 min.", "BoltzTraP2, band interpolation and Boltzmann transport, 3 runs (15 atoms, 16 bands): from 20 s to 33 s (both of those: 737 irreducible k-points) on 4 vCPUs (AMD EPYC), summing to 76 s.", "BoltzTraP2, band interpolation and search for valleys (15 atoms, 16 bands, 146 irreducible k-points): 3 s on 4 vCPUs (Intel Xeon).", "Together these used 4.6 vCPU-hours."]}}